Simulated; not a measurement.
{"formula": "Rb3NaBe2H8", "space_group": "P-3m1", "property": "effective masses", "method": {"name": "r²SCAN without spin–orbit coupling or phonons, as the bare bands' conductivity masses, averaged over each edge's carriers at 300 K", "program": "The DFT code and BoltzTraP2 26.3.1", "known_error": "In our tests against HSE06 with spin–orbit coupling, r²SCAN's mean masses were 8% off for the electrons of 12 semiconductors and 13% off for the holes of nine, which were mostly too light."}, "notes": ["A carrier's mass is the harmonic mean over directions.", "The distance to the next band is the least at one k-point, among the states within 0.1 eV of the edge.", "The remaining notes are on the crystal's structure and ground state.", "The gap in r²SCAN is typically 20 to 30% too narrow, by our tests."], "structure": {"cell": {"a": 5.675, "c": 7.598}, "sites": [["Rb", "1a", 0, 0, 0], ["Rb", "2d", "1/3", "2/3", 0.3023], ["Na", "1b", 0, 0, 0.5], ["Be", "2d", "1/3", "2/3", 0.7412], ["H", "2d", "1/3", "2/3", 0.9304], ["H", "6i", 0.1934, 0.8066, 0.6734]], "relaxed_in": "r²SCAN", "starting_structure": "a calculated one, made by putting other elements into a structure from the Materials Project or the Crystallography Open Database and relaxing it with the learned potential PET-OMat"}, "values": {"electron_mass_mₑ": 0.6, "electron_masses_by_direction_mₑ": {"in the ab plane": 0.67, "along c": 0.49}, "electron_density_of_states_mass_mₑ": 0.94, "effective_density_of_conduction_states_at_300_K_per_cm3": 2.3e+19, "conduction_bottom_at": "K", "distance_to_the_next_conduction_band_eV": 0.72, "hole_mass_mₑ": 1.8, "hole_masses_by_direction_mₑ": {"in the ab plane": 4.2, "along c": 0.82}, "hole_density_of_states_mass_mₑ": 2.4, "effective_density_of_valence_states_at_300_K_per_cm3": 9.3e+19, "valence_top_at": "Γ", "distance_to_the_next_valence_band_eV": 0.44}, "ground_state": {"method": "r²SCAN", "program": "dft", "energy_above_hull_meV_per_atom": 11, "magnetic_order": "none"}, "run_times": {"this_property": ["r²SCAN single point with band energies (14 atoms, 48 k-points, bands at 38 k-points): 9 s on 4 vCPUs (AMD EPYC).", "r²SCAN single point with band energies, 4 runs (14 atoms, 48 k-points): from 7 s (bands at 212 k-points) to 9 s (bands at 320 k-points) on 16 vCPUs (AMD EPYC), summing to 32 s.", "BoltzTraP2, band interpolation and Boltzmann transport (14 atoms, 4 bands, 393 irreducible k-points): 4 s on 4 vCPUs (AMD EPYC).", "Together these used 9.4 vCPU-minutes."]}}